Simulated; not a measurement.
{"formula": "C17H10ClF4N3", "space_group": "P-1", "property": "relaxed structure and formation energy", "method": {"name": "r²SCAN+rVV10", "program": "dft", "known_error": "On molecular and organic crystals with hydrogen in our tests, none with a Hubbard U, it put 14 formation energies 0.1 eV per atom below their measured enthalpies, and made volumes 5% too small, on average. Its competing phases and elements may have used any of our builds. Put on one zero, their energies agreed within 0.13 meV per atom in nine of ten, but about one magnetic run in fifty ended in another state."}, "notes": ["The hull is built from a list of measured and predicted phases of these elements, in the same method. Most of those were relaxed by a learned potential and then loosely by DFT, which in a few left the potential's cell as it was.", "The formation energy leaves out zero-point energy, which matters with so much hydrogen.", "The cohesive energy is relative to free atoms, and not to free molecules.", "An organic compound can lie far above the hull and still keep, since its bonds change only over high barriers.", "The groups are judged by their atoms' distances, and leave out bonds to metals.", "A label such as C1 counts that element's sites, in the structure's order.", "The formation energy is relative to graphite, H₂ molecules, N₂ molecules, Cl₂ molecules and F₂ molecules.", "Our list of phases has no other structure of this formula, so none was compared.", "In a crystal of molecules, the gap in r²SCAN+rVV10 was typically 35 to 45% narrower than by G₀W₀ in our tests."], "structure": {"cell": {"a": 6.679, "b": 8.97, "c": 13.25, "alpha": 70.45, "beta": 79.75, "gamma": 75.9}, "sites": [["C", "2i", 0.004, 0.2172, 0.4674], ["C", "2i", 0.0385, 0.7567, 0.3548], ["C", "2i", 0.0723, 0.7607, 0.8357], ["C", "2i", 0.0724, 0.9267, 0.8099], ["C", "2i", 0.1019, 0.9506, 0.1654], ["C", "2i", 0.1025, 0.8063, 0.4306], ["C", "2i", 0.1316, 0.3186, 0.6096], ["C", "2i", 0.1471, 0.7856, 0.2441], ["C", "2i", 0.2146, 0.9719, 0.0686], ["C", "2i", 0.212, 0.6421, 0.1996], ["C", "2i", 0.2277, 0.3348, 0.506], ["C", "2i", 0.2556, 0.6879, 0.0787], ["C", "2i", 0.3705, 0.8298, 0.052], ["C", "2i", 0.3733, 0.6927, 0.2394], ["C", "2i", 0.4066, 0.7093, 0.7657], ["C", "2i", 0.4113, 0.8719, 0.7371], ["C", "2i", 0.4862, 0.2315, 0.8564], ["H", "2i", 0.1162, 0.7203, 0.0377], ["H", "2i", 0.1489, 0.5354, 0.2439], ["H", "2i", 0.1885, 0.0845, 0.0041], ["H", "2i", 0.3599, 0.5869, 0.0559], ["H", "2i", 0.3554, 0.3249, 0.8714], ["H", "2i", 0.4334, 0.6257, 0.3158], ["H", "2i", 0.4262, 0.1353, 0.8458], ["H", "2i", 0.4544, 0.8561, 0.9717], ["H", "2i", 0.4497, 0.0831, 0.3037], ["H", "2i", 0.4598, 0.3776, 0.2522], ["N", "2i", 0.166, 0.2859, 0.436], ["N", "2i", 0.2348, 0.6546, 0.8153], ["N", "2i", 0.2467, 0.9783, 0.7592], ["Cl", "2i", 0.1505, 0.3167, 0.1052], ["F", "2i", 0.058, 0.8343, 0.6031], ["F", "2i", 0.2069, 0.3713, 0.675], ["F", "2i", 0.2645, 0.8797, 0.4051], ["F", "2i", 0.395, 0.4022, 0.4744]], "relaxed_in": "r²SCAN+rVV10", "before_relaxation": {"source": "a measured one from the Crystallography Open Database", "space_group": "P-1", "cell": {"a": 6.808, "b": 9.063, "c": 13.489, "alpha": 70.86, "beta": 78.83, "gamma": 75.6}, "sites": [["C", "2i", 0.004, 0.2196, 0.4721], ["C", "2i", 0.0379, 0.7556, 0.353], ["C", "2i", 0.0721, 0.771, 0.8321], ["C", "2i", 0.073, 0.9338, 0.8086], ["C", "2i", 0.1004, 0.9442, 0.1654], ["C", "2i", 0.1008, 0.8043, 0.4269], ["C", "2i", 0.1299, 0.3172, 0.6114], ["C", "2i", 0.1471, 0.7822, 0.2434], ["C", "2i", 0.2107, 0.9635, 0.0703], ["C", "2i", 0.2116, 0.6385, 0.2001], ["C", "2i", 0.2231, 0.3344, 0.5089], ["C", "2i", 0.2536, 0.6818, 0.0811], ["C", "2i", 0.3662, 0.822, 0.0532], ["C", "2i", 0.37, 0.691, 0.237], ["C", "2i", 0.4025, 0.7188, 0.7646], ["C", "2i", 0.4084, 0.8781, 0.7383], ["C", "2i", 0.4924, 0.2348, 0.859], ["H", "2i", 0.13, 0.711, 0.049], ["H", "2i", 0.157, 0.5466, 0.2381], ["H", "2i", 0.185, 0.0603, 0.0127], ["H", "2i", 0.341, 0.591, 0.0614], ["H", "2i", 0.374, 0.315, 0.8745], ["H", "2i", 0.42, 0.6317, 0.3015], ["H", "2i", 0.437, 0.1494, 0.8497], ["H", "2i", 0.438, 0.846, 0.9819], ["H", "2i", 0.474, 0.086, 0.2949], ["H", "2i", 0.488, 0.357, 0.2528], ["N", "2i", 0.1627, 0.2869, 0.4398], ["N", "2i", 0.2327, 0.6646, 0.8115], ["N", "2i", 0.2459, 0.9848, 0.7604], ["Cl", "2i", 0.1477, 0.3039, 0.1111], ["F", "2i", 0.0585, 0.83, 0.5974], ["F", "2i", 0.2047, 0.3692, 0.6749], ["F", "2i", 0.2603, 0.876, 0.4015], ["F", "2i", 0.3864, 0.4022, 0.4763]]}}, "values": {"formation_energy_eV_per_atom": -0.189, "energy_above_hull_meV_per_atom": 376, "cohesive_energy_eV_per_atom": 5.15, "band_gap_eV": 3.01, "gap_is_direct": false, "least_direct_gap_eV": 3.03, "density_g_per_cm3": 1.69, "volume_Å3_per_atom": 10.31, "magnetic_order": "none", "covalent_groups_of_non_metals_per_formula_unit": {"C17H10ClF4N3": 1}, "dimensions_of_bonding": 0, "is_polar": false, "nearest_neighbours_Å": {"C–H": 1.08, "C–N": 1.31, "C–F": 1.33, "C–C": 1.34, "C–Cl": 1.74}, "neighbours": {"C1 and C11": "1 N at 1.31 Å, 1 F at 1.33 Å and 1 C at 1.38 Å", "C2 and C5": "3 C at 1.34 to 1.49 Å", "C3": "1 N at 1.31 Å, 1 C at 1.41 Å (N–C–C 124°) and 1 Cl at 1.74 Å", "C4": "1 N at 1.34 Å and 2 C at 1.41 and 1.47 Å", "C6 and C7": "1 F at 1.33 to 1.34 Å and 2 C at 1.38 to 1.39 Å", "C8": "4 C at 1.48 to 1.54 Å", "C9": "1 H at 1.08 Å and 2 C at 1.34 and 1.49 Å (C–C–C 117°)", "C10, C13 and C14": "1 H at 1.08 to 1.09 Å and 3 C at 1.49 to 1.55 Å", "C12 and C17": "2 H at 1.09 to 1.10 Å (108 to 109° apart) and 2 C at 1.50 to 1.55 Å (C–C–C 102 to 103°)", "C15 and C16": "1 H at 1.08 Å, 1 N at 1.33 Å and 1 C at 1.39 Å (N–C–C 121°)", "H1, H2, H3, H4, H5, H6, H7, H8, H9 and H10": "1 C at 1.08 to 1.10 Å", "N1, N2 and N3": "2 C at 1.31 to 1.34 Å (117 to 119° apart)", "Cl": "1 C at 1.74 Å", "F1, F2, F3 and F4": "1 C at 1.33 to 1.34 Å"}, "lowest_mixture_of_other_formulas": [{"formula": "C", "share_of_atoms": 0.482}, {"formula": "NH4(HF)3F", "space_group": "R3c", "share_of_atoms": 0.294, "formation_energy_eV_per_atom": -1.365, "structure_is_from": "the Materials Project"}, {"formula": "NH4Cl", "space_group": "P-43m", "share_of_atoms": 0.171, "formation_energy_eV_per_atom": -0.706, "structure_is_from": "the Materials Project"}, {"formula": "N2", "space_group": "P4_2/mnm", "share_of_atoms": 0.033, "formation_energy_eV_per_atom": -0.047, "structure_is_from": "the Materials Project"}, {"formula": "CF4", "space_group": "C2/c", "share_of_atoms": 0.02, "formation_energy_eV_per_atom": -2.036, "structure_is_from": "the Materials Project"}], "energy_above_that_mixture_meV_per_atom": 376}, "measured": ["Measured at 173 K: a = 6.808 Å, b = 9.063 Å, c = 13.489 Å, α = 70.86°, β = 78.83° and γ = 75.60° (Journal of the American Chemical Society, 2005; COD 4100034). The relaxed volume is 4.5% smaller. In the measured cell, the relaxed fractional coordinates put every atom but H within 0.13 Å of its measured place, and every H within 0.24 Å. A measured place of H is often rough, above all where it was found with X-rays, which hardly see H and put it too near the atom that it is bonded to."], "notes_on_the_results": {"notes": ["DFT reaches this structure both by itself and after a learned potential has taken the relaxation's first steps. No distortion of lower symmetry was looked for, except any that an order of spins or orbitals brings, so the crystal may be unstable against one.", "The strongest bonds, judged by their lengths, form separate C₁₇H₁₀N₃ClF₄ groups, and the shortest contact between those is H–H at 2.21 Å. Between atoms other than H it is F–F at 2.80 Å.", "No moments survive from a start with parallel spins.", "The band gap is indirect, from the zone-boundary point k = (0.5, 0, 0) to a point near k = (−0.06, 0.33, 0.61). The least direct gap lies at a point near k = (−0.17, 0.07, 0.28). Here k is in the reciprocal axes of the conventional cell."]}, "run_times": {"relaxation_and_ground_state": ["The learned potential PET-MAD, first guess at the structure, which DFT may not use (70 atoms): 45 s on 4 vCPUs (AMD EPYC).", "r²SCAN+rVV10 single point, 2 runs (70 atoms, 18 k-points, spin-polarised): 24 to 51 s each on 16 vCPUs (Intel Xeon).", "r²SCAN+rVV10 relaxation, 3 runs (70 atoms): from 45 s (64 k-points, 2 steps) to 71 s (18 k-points, 14 steps) on 16 vCPUs (Intel Xeon), summing to 2.9 min.", "r²SCAN+rVV10 single point with band energies, 2 runs (70 atoms, 18 k-points): 50 s (bands at 60 k-points) and 61 s (bands at 94 k-points) on 16 vCPUs (Intel Xeon).", "Together these used 99 vCPU-minutes."]}}